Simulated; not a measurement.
{"formula": "Li2AgI3", "space_group": "Cc", "property": "relaxed structure and formation energy", "method": {"name": "r²SCAN+rVV10", "program": "our DFT code"}, "notes": ["A learned potential took the relaxation's first steps, and DFT finished it. No distortion of lower symmetry was looked for, except any that an order of spins or orbitals brings, so the crystal may be unstable against one.", "The values with spin–orbit coupling rest on a further run, with no atom moved. All the others leave it out. In our tests on six compounds, our DFT code and VASP differed by 0.01 eV per atom on average in the coupling's effect on the formation energy.", "The hull is built from a list of measured and predicted phases of these elements, in the same method. Most of those were relaxed by a learned potential and then loosely by DFT, which in a few left the potential's cell as it was.", "In our tests the cohesive energies of 22 transition metals missed by 0.4 eV per atom on average, and a compound carries its elements' errors in proportion.", "A label such as Li1 counts that element's sites, in the structure's order.", "The formation energy is relative to bcc Li, fcc Ag and solid I₂.", "r²SCAN+rVV10 puts Cu's and Ag's filled d levels too high, so such a compound's gap is typically 1 to 2 eV too narrow, and can close.", "With spin–orbit coupling a gap in r²SCAN+rVV10 is usually too narrow, so it needn't be nearer the real one than the gap without."], "values": {"formation_energy_eV_per_atom": -0.99, "energy_above_hull_meV_per_atom": 10, "cohesive_energy_eV_per_atom": 2.79, "band_gap_eV": 3.46, "gap_is_direct": true, "least_direct_gap_eV": 3.46, "density_g_per_cm3": 4.25, "volume_Å3_per_atom": 32.73, "magnetic_order": "none", "formation_energy_with_spin_orbit_eV_per_atom": -0.974, "band_gap_with_spin_orbit_eV": 3.25, "least_direct_gap_with_spin_orbit_eV": 3.25, "dimensions_of_bonding": 3, "is_polar": true, "nearest_neighbours_Å": {"Li–I": 2.74, "Ag–I": 2.83}, "neighbours": {"Li1": "4 I at 2.74 Å [LiI₄ tetrahedron]", "Li2": "4 I at 2.74 Å [LiI₄ tetrahedron]", "Ag": "4 I at 2.83 Å [AgI₄ tetrahedron]", "I1": "2 Li at 2.74 Å and 2 Ag at 2.83 Å", "I2": "3 Li at 2.74 Å and 1 Ag at 2.83 Å", "I3": "3 Li at 2.74 Å and 1 Ag at 2.83 Å"}, "lowest_mixture_of_other_formulas": [{"formula": "LiI", "space_group": "Fm-3m", "share_of_atoms": 0.667, "formation_energy_eV_per_atom": -1.365, "structure_is_from": "the Materials Project"}, {"formula": "AgI", "space_group": "P6_3mc", "share_of_atoms": 0.333, "formation_energy_eV_per_atom": -0.269, "structure_is_from": "the Materials Project"}], "energy_above_that_mixture_meV_per_atom": 10}, "structure": {"cell": {"a": 7.826, "b": 13.567, "c": 7.848, "beta": 109.5}, "sites": [["Li", "4a", 0, 0.0825, 0], ["Li", "4a", 0.0029, 0.2489, 0.5003], ["Ag", "4a", 0.0027, 0.4144, 0.0022], ["I", "4a", 0.3715, 0.0874, 0.1191], ["I", "4a", 0.374, 0.2557, 0.6299], ["I", "4a", 0.3864, 0.4165, 0.1298]], "relaxed_in": "r²SCAN+rVV10", "before_relaxation": {"source": "a calculated one from the Alexandria database", "space_group": "Cc", "cell": {"a": 7.958, "b": 13.783, "c": 7.964, "beta": 109.72}, "sites": [["Li", "4a", 0, 0.0822, 0], ["Li", "4a", 0.0055, 0.2497, 0.5031], ["Ag", "4a", 0.003, 0.4143, 0.0028], ["I", "4a", 0.3723, 0.0865, 0.1199], ["I", "4a", 0.3765, 0.2556, 0.6314], ["I", "4a", 0.3864, 0.416, 0.129]]}}, "notes_on_the_results": {"notes": ["Through its 4 I, each Li shares corners with 7 Li (Li–I–Li 110 to 112°) and 5 Ag. Through its 4 I, Ag shares corners with 10 Li and 2 Ag (Ag–I–Ag 107°).", "Learned potentials relaxed some other structures of this formula and put them higher, and DFT didn't calculate them. The nearest is in space group Pnma, and is estimated to lie about 105 meV per atom higher.", "The relaxed crystal is itself among the listed phases, one from Alexandria.", "No moments survive from a start with parallel spins.", "The band gap is direct, at Γ."], "on_the_method": {"known_error": "On compounds with a large volume per atom in our tests, it missed measured formation enthalpies by 0.06 eV per atom and volumes by 1.7% on average. Its competing phases and elements may have used any of our builds. Put on one zero, their energies agreed within 0.13 meV per atom in nine of ten, but about one magnetic run in fifty ended in another state."}}, "run_times": {"relaxation_and_ground_state": ["The learned potential PET-MAD, first guess at the structure, which DFT may not use (12 atoms): 12 s on 4 vCPUs (AMD EPYC).", "Our DFT code, r²SCAN+rVV10 single point, 2 runs (12 atoms, 3×3×3 k-mesh): 14 s and 32 s (spin-polarised) on 4 vCPUs (Intel Xeon).", "Our DFT code, r²SCAN+rVV10 single point (12 atoms, 108 k-points): 13 s on 16 vCPUs (AMD EPYC).", "Our DFT code, r²SCAN+rVV10 relaxation (12 atoms, 3×3×3 k-mesh, 5 steps): 9 s on 16 vCPUs (Intel Xeon).", "Our DFT code, r²SCAN+rVV10 single point with band energies (12 atoms, 3×3×3 k-mesh, bands at 80 k-points): 13 s on 16 vCPUs (AMD EPYC).", "Our DFT code, r²SCAN+rVV10 single point with band energies (12 atoms, 3×3×3 k-mesh, bands at 19 k-points): 33 s on 4 vCPUs (Intel Xeon).", "Our DFT code, r²SCAN+rVV10+SOC single point with band energies, 2 runs (12 atoms, 3×3×3 k-mesh): 17 s (with a search for the band edges over many further k-points) and 27 s (bands at 11 k-points) on 16 vCPUs (Intel Xeon).", "Together these used 27 vCPU-minutes."]}}